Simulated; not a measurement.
{"formula": "YbGa2Se4", "space_group": "Cccm", "property": "orbital make-up of the electronic states", "method": {"name": "r²SCAN+rVV10, with Löwdin's projections of the states", "program": "our DFT code", "known_error": "In our tests on 61 crystals, our DFT code and VASP agreed within 0.05 eV on a centre and 1 point on a share nine times in ten, but another choice of orbitals often changes a share by 10 to 60% of itself, and typically moves a centre by 0.1 eV, or by 0.3 for an early metal's d and 0.7 for a metal's p."}, "notes": ["Our DFT code projects the states on free atoms' orbitals, made orthogonal by Löwdin's method, and our own script averages over energy, so counts and shares are approximate.", "A shell's centre is the mean energy of the middle 80% of its filled states, over all its element's atoms, and its marks are the means around their 10% and 90% points. Its count includes its share of the bonds, so a formally empty shell has one too.", "Energies are from the Fermi level, and states are counted down to −12 eV, or −17 for Yb 5d, Ga 4s, Ga 4p and Se 4p. A shell may have gaps between its marks, so its centre is a mean and needn't be a level. Weight in a distant band can pull a mark far out, and the centre too.", "Densities of states are of both spins, and are converged to about 5%, except beside narrow peaks and in dips. Those at the Fermi level are averaged over about 0.1 eV, so beside a steep edge they take in its tail.", "Most metals' empty p shells aren't projected on, so their neighbours' counts and shares take in part of that weight.", "The d shell of Yb is wide enough to take in part of the neighbours' states, so its weight in the filled states and at the Fermi level can be too high.", "These states are calculated without spin–orbit coupling, which would split Se 4p and Yb 4f.", "The remaining notes are on the crystal's structure and ground state.", "r²SCAN binds trivalent Yb too weakly, by about 0.6 eV for each Yb atom beyond its usual error, and divalent YbCl₂ by 0.4, in our tests against measurement."], "caution": "Some of these results are doubtful; see the notes after them.", "values": {"filled_shells": {"Yb 5d": {"electrons_per_atom": 1.4, "centre_eV": null, "lower_mark_eV": null, "upper_mark_eV": -2.9}, "Yb 4f": {"electrons_per_atom": 13.9, "centre_eV": -0.05, "lower_mark_eV": -0.1, "upper_mark_eV": 0.0}, "Ga 4s": {"electrons_per_atom": 1.0, "centre_eV": -8.54, "lower_mark_eV": -15.3, "upper_mark_eV": -5.0}, "Ga 4p": {"electrons_per_atom": 1.7, "centre_eV": null, "lower_mark_eV": null, "upper_mark_eV": -3.4}, "Se 4p": {"electrons_per_atom": 4.5, "centre_eV": -4.2, "lower_mark_eV": -7.1, "upper_mark_eV": -2.7}}, "states_at_the_fermi_level_per_eV_per_atom": 0.2, "mean_states_per_eV_per_atom_in_ranges_from_the_fermi_level": {"−1.5 to 0 eV": 1.33, "−0.3 to 0 eV": 6.67, "0 to 0.3 eV": null, "0 to 1.5 eV": 0.23}, "shares_at_the_fermi_level_percent": {"Yb 4f": 99, "Se 4p": 1}, "states_at_the_fermi_level_per_eV_per_atom_of_its_element": {"Yb 5d": 0.002, "Yb 4f": 1.38, "Ga 4s": 0.002, "Ga 4p": 0.001, "Se 4p": 0.002}}, "structure": {"cell": {"a": 6.275, "b": 10.412, "c": 10.464}, "sites": [["Yb", "4a", 0, 0, 0.25], ["Ga", "8l", 0.0019, 0.2651, 0], ["Se", "8k", 0.25, 0.25, 0.1769], ["Se", "8l", 0.228, 0.9259, 0]], "relaxed_in": "r²SCAN+rVV10", "starting_structure": "a calculated one from the Materials Project"}, "ground_state": {"method": "r²SCAN+rVV10", "program": "our DFT code", "energy_above_hull_meV_per_atom": 21, "magnetic_order": "none"}, "notes_on_the_results": {"notes": ["Part of Yb 5d lies far down, among the s bands, which pull its lower mark down to −14.8 eV, and can pull its centre too, which comes out at −6.84 eV, so neither is given as a value.", "Part of Ga 4p lies far down, among the s bands, which pull its lower mark down to −14.7 eV, and can pull its centre too, which comes out at −7.43 eV, so neither is given as a value.", "No mean is given from 0 to 0.3 eV, since so many states lie near the range's far end that the table's steps of 0.05 eV, with a slight error in the Fermi level, could change it by over a tenth.", "Averaged over about 0.1 eV, the curve that gives the ranges' means has 8.271 at its own Fermi level, so the figures at the Fermi level depend much on how the states are smeared and sampled.", "Within 1.5 eV of the Fermi level the density of states, per eV and atom and averaged over about 0.1 eV, is highest (10.61) at −0.05 eV. It stays above half of that from −0.13 to +0.03 eV. Unaveraged, it is under 0.002, as in a gap or a very light band, from about −2.10 to −0.15 eV.", "The remaining notes are on the crystal's structure and ground state.", "r²SCAN puts ytterbium's filled 4f states too high, which often closes a gap. In that functional the crystal's electrons nearly fill whole bands, so the real one may well be a semiconductor."]}, "run_times": {"this_property": ["Our DFT code, r²SCAN+rVV10 single point with density of states (14 atoms, 196 k-points, 1,008-point k-mesh for the density of states): 68 s on 16 vCPUs (AMD EPYC)."]}}